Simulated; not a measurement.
{"formula": "NpH2F4", "space_group": "P2/m", "property": "relaxed structure and formation energy", "method": {"name": "r²SCAN+rVV10", "program": "dft", "known_error": "On compounds of Pa to Cm in our tests, with or without rVV10, it missed over 50 measured formation enthalpies by 0.07 to 0.08 eV per atom and 147 volumes by 2.2% on average."}, "notes": ["The values with spin–orbit coupling rest on a further run, with no atom moved and the spins started along c. All the others leave it out. With Pa to Cm we haven't tested the coupling's effect on the formation energy against measurement, and it can differ much between functionals and between programs.", "The hull is built from a list of measured and predicted phases of these elements, in the same method. Most of those were relaxed by a learned potential and then loosely by DFT, which in a few left the potential's cell as it was.", "In our tests the cohesive energies of Th to Cm missed by up to 1 eV per atom.", "The formation energy leaves out zero-point energy, which matters with so much hydrogen.", "A label such as F1 counts that element's sites, in the structure's order.", "The formation energy is relative to α-Np, H₂ molecules and F₂ molecules.", "Our list of phases has no other structure of this formula, so none was compared.", "A partly filled 5f shell has several states in r²SCAN, and a calculation can end in one that is up to 0.1 eV per atom above the lowest, with another gap and another ranking of the magnetic orders.", "The moments on neptunium are the spins alone, without the orbital moment, which opposes the spin and is usually as large or larger. The real moments on neptunium, and their order, may be quite different, or they may vanish.", "Neptunium has no stable isotope, so this crystal is radioactive.", "With spin–orbit coupling a gap in r²SCAN+rVV10 is usually too narrow, so it needn't be nearer the real one than the gap without.", "r²SCAN+rVV10 can choose the wrong magnetic order, or give one to a crystal that really has none."], "caution": "Some of these results are doubtful; see the notes after them.", "structure": {"cell": {"a": 3.854, "b": 3.82, "c": 7.188, "beta": 93.77}, "sites": [["Np", "1a", 0, 0, 0], ["H", "2n", 0.4582, 0.5, 0.5452], ["F", "2m", 0.5029, 0, 0.8311], ["F", "2n", -0.0289, 0.5, 0.169]], "relaxed_in": "r²SCAN+rVV10", "before_relaxation": {"source": "a calculated one from the Alexandria database", "space_group": "P2/m", "cell": {"a": 3.856, "b": 3.856, "c": 7.793, "beta": 96.8}, "sites": [["Np", "1a", 0, 0, 0], ["H", "2n", 0.4621, 0.5, 0.5422], ["F", "2m", 0.4647, 0, 0.8422], ["F", "2n", 0.0317, 0.5, 0.1576]]}}, "values": {"formation_energy_eV_per_atom": -2.781, "energy_above_hull_meV_per_atom": 113, "cohesive_energy_eV_per_atom": 4.66, "band_gap_eV": 1.21, "gap_is_direct": true, "least_direct_gap_eV": 1.21, "density_g_per_cm3": 4.96, "volume_Å3_per_atom": 15.08, "magnetic_order": "ferromagnetic", "kind_of_order_is_decided_in_this_method": false, "net_moment_μB_per_formula_unit": 3.0, "formation_energy_with_spin_orbit_eV_per_atom": -2.778, "band_gap_with_spin_orbit_eV": 1.09, "dimensions_of_bonding": 2, "is_polar": false, "nearest_neighbours_Å": {"H–H": 0.74, "Np–F": 2.2}, "neighbours": {"Np": "8 F (2 at 2.20, 4 at 2.27 and 2 at 2.35 Å) [NpF₈ cube]", "H": "1 H at 0.74 Å", "F1": "2 Np at 2.20 and 2.35 Å (116° apart)", "F2": "2 Np at 2.27 Å (115° apart)"}, "shortest_distances_of_other_pairs_Å": {"Np–Np": 3.82}, "lowest_mixture_of_other_formulas": [{"formula": "NpF3", "space_group": "P6_3cm", "share_of_atoms": 0.571, "formation_energy_eV_per_atom": -4.224, "structure_is_by_analogy": true}, {"formula": "HF", "space_group": "Cmc2_1", "share_of_atoms": 0.286, "formation_energy_eV_per_atom": -1.678, "structure_is_from": "our own calculations"}, {"formula": "H2", "space_group": "I4/mmm", "share_of_atoms": 0.143, "formation_energy_eV_per_atom": -0.004, "structure_is_from": "the Materials Project"}], "energy_above_that_mixture_meV_per_atom": 113}, "notes_on_the_results": {"notes": ["DFT reaches this structure both by itself and after a learned potential has taken the relaxation's first steps. No distortion of lower symmetry was looked for, except any that an order of spins or orbitals brings, so the crystal may be unstable against one.", "Through its 8 F, Np shares edges with 4 Np.", "The strongest bonds, judged by their lengths, form layers and separate H₂ groups, and the shortest contact between those is H–F at 2.72 Å.", "The magnetic order is undecided, since the lowest states are too close to rank with confidence.", "The band gap is direct, at the zone-boundary point k = (0, 0.5, 0). Both edges of the gap belong to the majority spin. The conduction bands are as low at the zone-boundary point k = (0, 0.5, 0.5), to within 0.01 eV. r²SCAN puts the filled 5f levels of neptunium too high and the empty ones too low, so the real gap may be much wider than r²SCAN's, as it was by 1.5 to 2 eV in our tests of three dioxides. Here k is in the reciprocal axes of the conventional cell."]}, "run_times": {"relaxation_and_ground_state": ["The learned potential PET-OMat, first guess at the structure, which DFT may not use (7 atoms): 11 s on 4 vCPUs (AMD EPYC).", "r²SCAN+rVV10 single point, 16 runs: from 21 s (7 atoms, 60 k-points, light settings) to 65 s (14 atoms, 32 k-points, spin-polarised, light settings) on 4 vCPUs (Intel Xeon), summing to 11 min.", "r²SCAN+rVV10 single point, 4 runs (spin-polarised, light settings): from 10 s (14 atoms, 84 k-points) to 34 s (28 atoms, 18 k-points) on 16 vCPUs (Intel Xeon), summing to 66 s.", "r²SCAN+rVV10 relaxation, unconverged (7 atoms, 72 k-points, spin-polarised, 30 steps): 4.2 min on 16 vCPUs (Intel Xeon).", "r²SCAN+rVV10 relaxation, 7 runs (spin-polarised): from 34 s (14 atoms, 54 k-points, 2 steps) to 7.6 min (14 atoms, 54 k-points, 29 steps) on 16 vCPUs (Intel Xeon), summing to 18 min.", "r²SCAN+rVV10 relaxation, 2 runs (7 atoms, spin-polarised): 42 s (60 k-points, 2 steps) and 5.5 min (48 k-points, 12 steps) on 4 vCPUs (Intel Xeon).", "r²SCAN+rVV10 single point with band energies, 2 runs (7 atoms, 448 k-points, spin-polarised): 30 s (bands at 25 k-points) and 47 s (bands at 178 k-points) on 16 vCPUs (Intel Xeon).", "r²SCAN+rVV10 single point with band energies (7 atoms, 60 k-points, bands at 13 k-points, spin-polarised): 55 s on 4 vCPUs (Intel Xeon).", "r²SCAN+rVV10+SOC single point with band energies, 2 runs (7 atoms, 60 k-points): 49 s (bands at 13 k-points) and 2.5 min (with a search for the band edges over many further k-points) on 16 vCPUs (Intel Xeon).", "Together these used 8.6 vCPU-hours."]}}